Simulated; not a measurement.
{"formula": "Pb(OH)I", "space_group": "Pnma", "property": "relaxed structure and formation energy", "method": {"name": "r²SCAN", "program": "dft", "known_error": "On oxides and halides in our tests, it missed measured formation enthalpies by 0.07 eV per atom and volumes by 1% on average. Its competing phases and elements may have used any of our builds. Put on one zero, their energies agreed within 0.13 meV per atom in nine of ten, but about one magnetic run in fifty ended in another state."}, "notes": ["The values with spin–orbit coupling rest on a further run, with no atom moved. All the others leave it out. In our tests on four compounds of Pb, formation energies lay 0.12 eV per atom below measured enthalpies on average without the coupling, and 0.03 below with it.", "The hull is built from a list of measured and predicted phases of these elements, in the same method. Most of those were relaxed by a learned potential and then loosely by DFT, which in a few left the potential's cell as it was.", "Without spin–orbit coupling, which lowers free atoms of Tl, Pb, Bi and Po, the cohesive energy is too high.", "The formation energy leaves out zero-point energy, which matters with so much hydrogen.", "The formation energy is relative to fcc Pb, O₂ molecules, H₂ molecules and solid I₂.", "Our list of phases has no other structure of this formula, so none was compared.", "The gap in r²SCAN is typically 20 to 30% too narrow, by our tests.", "With spin–orbit coupling a gap in r²SCAN is usually too narrow, so it needn't be nearer the real one than the gap without."], "structure": {"cell": {"a": 7.915, "b": 4.233, "c": 10.557}, "sites": [["Pb", "4c", 0.1803, 0.25, 0.0794], ["O", "4c", 0.3858, 0.25, 0.4656], ["H", "4c", 0.3146, 0.25, 0.3911], ["I", "4c", 0.4483, 0.25, 0.8189]], "relaxed_in": "r²SCAN", "before_relaxation": {"source": "a measured one from the Crystallography Open Database", "space_group": "Pnma", "cell": {"a": 7.824, "b": 4.211, "c": 10.472}, "sites": [["Pb", "4c", 0.1806, 0.25, 0.0814], ["O", "4c", 0.381, 0.25, 0.473], ["H", "4c", 0.26, 0.25, 0.41], ["I", "4c", 0.4529, 0.25, 0.8206]]}}, "values": {"formation_energy_eV_per_atom": -1.051, "energy_above_hull_meV_per_atom": 0, "cohesive_energy_eV_per_atom": 3.36, "band_gap_eV": 3.24, "gap_is_direct": false, "least_direct_gap_eV": 3.32, "density_g_per_cm3": 6.59, "volume_Å3_per_atom": 22.11, "magnetic_order": "none", "formation_energy_with_spin_orbit_eV_per_atom": -0.971, "band_gap_with_spin_orbit_eV": 2.63, "least_direct_gap_with_spin_orbit_eV": 2.76, "dimensions_of_bonding": 3, "is_polar": false, "nearest_neighbours_Å": {"O–H": 0.97, "Pb–O": 2.38, "H–I": 3.06}, "neighbours": {"Pb": "3 O (1 at 2.38 and 2 at 2.49 Å) and 3 I (2 at 3.45 and 1 at 3.47 Å) [2 more I at 3.78 Å]", "O": "1 H at 0.97 Å and 3 Pb (1 at 2.38 and 2 at 2.49 Å)", "H": "1 O at 0.97 Å, facing 2 I at 3.06 Å (O–H···I 127°)", "I": "2 H at 3.06 Å (bonded to other atoms) and 3 Pb (2 at 3.45 and 1 at 3.47 Å)"}, "shortest_distances_of_other_pairs_Å": {"Pb–Pb": 3.93}, "lowest_mixture_of_other_formulas": [{"formula": "Pb3O2I2", "space_group": "Pnma", "share_of_atoms": 0.438, "formation_energy_eV_per_atom": -1.101, "structure_is_from": "the Materials Project"}, {"formula": "H2O", "space_group": "Cmc2_1", "share_of_atoms": 0.375, "formation_energy_eV_per_atom": -1.045, "structure_is_from": "the Materials Project"}, {"formula": "PbI2", "space_group": "P6_3mc", "share_of_atoms": 0.188, "formation_energy_eV_per_atom": -0.768, "structure_is_from": "the Materials Project"}], "energy_above_that_mixture_meV_per_atom": -33}, "measured": ["Measured at an unlisted temperature: a = 7.824 Å, b = 4.211 Å and c = 10.472 Å (Siidra et al., Mineralogical Magazine 77, 3239, 2013; COD 9017629). The relaxed volume is 2.5% larger. In the measured cell, the relaxed fractional coordinates put every atom but H within 0.09 Å of its measured place, and every H within 0.48 Å. A measured place of H is often rough, above all where it was found with X-rays, which hardly see H and put it too near the atom that it is bonded to.", "Measured: density 6.827 g/cm³ (iodolaurionite, single crystal, 288 K, specific gravity).", "Measured: volume 21.56 Å³/atom (diffraction)."], "notes_on_the_results": {"notes": ["DFT reaches this structure both by itself and after a learned potential has taken the relaxation's first steps. No distortion of lower symmetry was looked for, except any that an order of spins or orbitals brings, so the crystal may be unstable against one.", "Through its 3 O and 3 I, Pb shares edges with 4 Pb, and corners with 4 Pb (Pb–I–Pb 114°).", "The relaxed crystal is itself among the listed phases, one from the Materials Project, and the Materials Project or the COD lists a sample in its space group.", "No moments survive from a start with parallel spins.", "The band gap is indirect, from Γ to a point near k = (0.33, 0, 0). At their nearest, the two edges' k-points lie 0.26 Å⁻¹ apart. The least direct gap lies at a point near k = (0.27, 0, 0). Here k is in the reciprocal axes of the conventional cell."]}, "run_times": {"relaxation_and_ground_state": ["r²SCAN single point, 3 runs (16 atoms): from 10 s (16 k-points) to 15 s (36 k-points, spin-polarised) on 4 vCPUs (AMD EPYC), summing to 37 s.", "r²SCAN relaxation, 4 runs (16 atoms): from 12 s (24 k-points, 6 steps) to 33 s (120 k-points, 2 steps) on 4 vCPUs (AMD EPYC), summing to 75 s.", "r²SCAN single point with band energies, 2 runs (16 atoms, 36 k-points): 14 s (bands at 12 k-points) and 71 s (bands at 54 k-points) on 4 vCPUs.", "r²SCAN+SOC single point with band energies (16 atoms, 16 k-points, bands at 14 k-points): 41 s on 4 vCPUs (Intel Xeon 6975P-C).", "r²SCAN+SOC single point with band energies (16 atoms, 16 k-points, with a search for the band edges over many further k-points): 13 s on 16 vCPUs (Intel Xeon).", "Together these used 19 vCPU-minutes."]}}